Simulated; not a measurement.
{"formula": "C6H16Cl4MnN2", "space_group": "P2_1/m", "property": "magnetocrystalline anisotropy and orbital moments", "method": {"name": "r²SCAN with spin–orbit coupling, in the projected form, by second variation", "program": "dft", "known_error": "On insulators with first-row d³ or high-spin d⁵ ions in our tests, it missed the measured anisotropy by up to 0.35 meV per magnetic atom. On eight of those in the DFT code, second variation missed by up to 0.13 meV, which was half of that crystal's measured value, and gave the wrong sign for one with a tiny anisotropy. r²SCAN has no unique form for spins that can tilt. On 60 random magnets with small cells, in the DFT code but with older PAW data and coarser k-meshes, the spin–orbit part in its multicollinear form, which we trust less, differed from the projected form's by a median of 21%, and had the other sign for 6. In the projected form, second variation came within 10% of self-consistent runs for 56 of the 58 of those that had both."}, "notes": ["In the calculated order, spins are opposed in all of the Mn–Mn pairs at 5.93 Å and in none at 6.85 Å. The real crystal's pattern can be another.", "The anisotropy is for 0 K, and includes the dipolar energy. We haven't tested the orbital moments against measurements.", "An element's sites are numbered as they come in the structure.", "The remaining notes are on the crystal's structure and ground state.", "Without a U, the gap in r²SCAN+rVV10 of a compound with moments on an open d shell can be several times too narrow.", "r²SCAN+rVV10 can choose the wrong magnetic order, or give one to a crystal that really has none."], "caution": "Some of these results are doubtful; see the notes after them.", "structure": {"cell": {"a": 5.931, "b": 14.277, "c": 6.855, "beta": 90.11}, "sites": [["N", "4f", 0.0422, 0.081, 0.3762], ["H", "4f", 0.0317, 0.6339, 0.5425], ["H", "4f", 0.0017, 0.1596, 0.1183], ["H", "4f", 0.0487, 0.042, 0.7697], ["H", "4f", 0.2134, 0.07, 0.1093], ["H", "4f", 0.2657, 0.544, 0.7572], ["H", "4f", 0.2678, 0.1742, 0.2421], ["H", "4f", 0.3061, 0.5141, 0.3977], ["H", "4f", 0.3435, 0.0912, 0.5358], ["Mn", "2e", 0.5379, 0.25, 0.7397], ["C", "4f", 0.1319, 0.5092, 0.6754], ["C", "4f", 0.1376, 0.1251, 0.1972], ["C", "4f", 0.2249, 0.0364, 0.4946], ["Cl", "2e", 0.1369, 0.25, 0.7055], ["Cl", "2e", 0.6577, 0.25, 0.4077], ["Cl", "4f", 0.3796, 0.6095, 0.105]], "relaxed_in": "r²SCAN+rVV10", "starting_structure": "a measured one from the Crystallography Open Database"}, "values": {"anisotropy_constant_MJ_per_m3": 0.007, "anisotropy_energy_meV_per_magnetic_atom": 0.013, "easy_axis": "[3 0 −1]", "hard_axis": "b", "direction_is_clear_of_the_known_error": false, "orbital_moments_μB": {"spins along [3 0 −1]": {"Mn": 0.005}, "spins along [0.45 0 1]": {"Mn": 0.005}}}, "ground_state": {"method": "r²SCAN+rVV10", "program": "dft", "energy_above_hull_meV_per_atom": 104, "magnetic_order": "antiferromagnetic"}, "notes_on_the_results": {"notes": ["Spin–orbit coupling is added to the collinear state by second variation. In r²SCAN the spin moments within atomic spheres are Mn ±4.23, Cl1 ±0.05, Cl2 ±0.04, Cl3 ±0.05 μB. Without spin–orbit coupling, and on a rough k-mesh, the gap is about 4.1 eV.", "The easiest direction comes out as [3 0 −1]. Spins along [0.45 0 1] cost 0.0128 meV per magnetic atom more, and along b, the hardest, 0.0553. The barrier between the first two is K = 0.0070 MJ/m³. K is less than semilocal functionals usually miss by in an insulator, so which direction is easier isn't settled.", "In meV per magnetic atom, the energy along [0.45 0 1] less that along [3 0 −1] is made of +0.0312 from spin–orbit coupling in second variation and −0.0184 from the dipolar fields between the atoms (without a sample's shape). Half the change in each element's spin–orbit energy is N +0.0000, H +0.0000, Mn +0.0248, C +0.0000, Cl +0.0063. That splits what two elements cause together equally between them, and would add up to the first part if second order were exact.", "Orbital moments are means over a site's atoms, projected on orthogonalised (Löwdin) atomic orbitals, in second variation, and positive where parallel to the atom's spin.", "The dipolar part is summed over the spin density of the run without spin–orbit coupling. It leaves out each atom's field on itself, taking an atom to be all the points that lie nearest to it. With touching spheres as the atoms, it would be −0.0163 meV per magnetic atom, in place of −0.0184.", "In its projected form, r²SCAN sees the spin density only along the direction that is being tested, so a tilt of the spins away from that direction has no exchange field.", "The finest k-mesh has 64 points, with a smearing of 0.05 eV. The directions are compared by their free energies at that smearing. The PAW data and the cutoff, of 561 eV, are the defaults of the DFT code.", "The remaining notes are on the crystal's structure and ground state.", "Its volume ends 6% smaller than in the measured structure from which it began. The calculation leaves out thermal and zero-point expansion."]}, "run_times": {"this_property": ["r²SCAN single point (116 atoms, 8 k-points, spin-polarised): 16 s on 16 vCPUs (Intel Xeon).", "NumPy and SciPy, dipolar sum over the spin density: 49 s on 16 vCPUs (Intel Xeon).", "r²SCAN single point with force-theorem magnetic anisotropy, continued from the converged state, 2 runs (116 atoms, 8 k-points, spin-polarised): 52 s and 2.3 min (64-point k-mesh for the non-self-consistent bands) on 16 vCPUs (Intel Xeon).", "Together these used 68 vCPU-minutes."]}}